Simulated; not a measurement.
{"property": "XPS core-level shifts at a defect", "host": "silicon", "formula": "Si", "space_group": "Fd-3m", "defect": "Sb on a site of Si next to Se on a site of Si", "symbol": "Sb_Si–Se_Si(+1)", "charge": 1, "series": ["Core-level shifts of Sb in silicon", "Core-level shifts of Se in silicon", "Core-level shifts of the host's atoms around a guest on a site of Si next to Se on a site of Si in silicon"], "method": "Every value is calculated by DFT, and not measured, in the plane-wave PAW program VASP 6.6.1. The cell has 216 sites, on a lattice from r²SCAN in our DFT code, with one mean-value k-point, a cutoff of 320 eV and the PAW files Sb_d_GW, Se_GW and Si_GW. The start is the lowest state of this charge in an earlier search of many sites, shapes and spins, in r²SCAN and HSE06. Its relaxation is in the meta-GGA r²SCAN, as a closed shell. That state's bonds, charges and core levels are used to choose at most three atoms, within 5.5 Å of the defect. On that structure, r²SCAN, the screened hybrid HSE06 and the GGA PBEsol give each one's binding energy as the difference of two total energies (ΔSCF), without and with a whole core hole. Its electron leaves the cell, the valence electrons relax, and the atoms and the other core electrons are held. The hole has no spin, and there is no spin–orbit coupling. Such an energy holds a constant of the PAW file, so only its shift is given, from a reference in the same supercell. Our own code aligns each cell with the perfect one by its far atoms' core levels, and takes out the potential of a charged defect's images, as Kumagai and Oba's point charges (Phys. Rev. B 89, 195205) in the crystal's calculated static permittivity. The warm-ups start from neutral atoms' density, which in a charged cell draws a harmless warning from VASP's mixer (BRMIX).", "definitions": "A positive shift is to a higher binding energy. It's that between two peaks of one sample, with one Fermi level, in the limit of few defects. A defect that moves the Fermi level also moves all the peaks together, which isn't counted. A charged defect's own potential is counted, with no screening by free carriers or by a nearby defect of the other sign. The initial-state part is from the Kohn–Sham core level in the ground state, and the screening part is the rest, which is negative where the electrons screen the hole better than at the reference. The final state is the one that an SCF with a closed shell reached, and there are no satellites, widths or intensities. Few atoms lie beside a dilute defect, so a shift doesn't show that its peak could be seen. A small v is a vacancy.", "lab_check": "This method missed its lab check, whose mark was a mean miss of 25%. On 36 shifts of a host's atom with one or two known bonds changed, r²SCAN's mean miss was 0.63 eV, or 56% of the measured shifts' mean size (59% in HSE06 and 52% in PBEsol). Of the 34 that were measured at 0.3 eV or more, it gave 33 the right sign and 1 almost no shift, but it gave the smaller shift of Si–H in silicon the wrong sign. All are lines of O, C, Si, Ge or As, so no metal's line was checked, and none was measured at a lone defect in a bulk crystal. They are of the same bond at a surface, at an interface or in a film, where its strain, screening and charge differ. Our shift was too large in 13 of the 14 where our defect was charged (mostly O–H), and too small in 15 of the 22 where it was neutral. On 6 shifts between two forms of a guest, mostly in heavily doped or implanted samples, r²SCAN's mean miss was 2.55 eV (89%), with every sign right. Most of that miss is from two shifts in SiO₂ between forms of opposite charge, which it made about 2.5 times too large.", "known_error": "In our tests in r²SCAN, a cell about twice as large moved 35 shifts at 16 charged defects by a mean 0.02 eV (1.5% of their mean size) and at most 0.08, and 12 shifts at 6 neutral ones by a mean 0.04 eV (6%) and at most 0.15, at a deep defect in silicon. A cutoff of 600 eV with harder PAW files for the light elements moved 20 shifts by a mean 0.01 eV (0.7%). Like atoms' core levels in the perfect cells differ by up to 0.04 eV, and mostly by under 0.01, so a shift of under 0.1 eV means little. Searching 61 defects again, with three times the random moves, found a lower state at 7 of their 183 stable charges (4%).", "notes": ["With one k-point, atoms that should be alike beside a deep defect in silicon can differ in their places and shifts, and the most shifted of them is the one given. ", "In our tests on a few gas molecules, the frozen core of this PAW file for Si made Si 2p shifts about 10% larger than all-electron ΔSCF's in PySCF with bonds to F or Cl, and about 20% with bonds to O."], "lines": [{"line": "Sb 3d", "atom": "Sb1", "which": "the defect's own Sb", "neighbours_in_r²SCAN": "3 Si at 2.55 Å", "against": "the line of Sb_Si(+1) in the same crystal", "shift_eV": {"r²SCAN": -0.96, "HSE06": -0.97, "PBEsol": -0.84}, "agreement_between_methods": "The three methods agree on the sign. They span 0.13 eV, or 14% of their mean size.", "parts_in_r²SCAN_eV": {"initial_state": -0.97, "screening": 0.01}, "alignment_and_images_included_in_r²SCAN_eV": 0.0, "reference_sites_in_r²SCAN": [{"neighbours": "4 Si at 2.56 Å"}]}, {"line": "Se 3d", "atom": "Se2", "which": "the defect's own Se", "neighbours_in_r²SCAN": "3 Si at 2.40 Å", "against": "the line of Se_Si(0) in the same crystal", "note": "With the hole in the reference the far atoms feel only part of the charge that they do of a hole in the perfect crystal (64% in r²SCAN, 72% in HSE06 and 62% in PBEsol). So some charge may have fallen towards that hole, or another final state may lie close by, and this shift is less sure.", "shift_eV": {"r²SCAN": 0.06, "HSE06": 0.1, "PBEsol": 0.06}, "agreement_between_methods": "The three methods agree that it's within 0.1 eV of zero. They span 0.04 eV.", "parts_in_r²SCAN_eV": {"initial_state": -0.09, "screening": 0.15}, "alignment_and_images_included_in_r²SCAN_eV": 0.21, "reference_sites_in_r²SCAN": [{"neighbours": "4 Si at 2.51 to 2.56 Å"}]}, {"line": "Si 2p", "atom": "Si3", "which": "the Si whose bonds the defect changes most, or one of several such, which is on or near a site of its own, 2.4 Å from the nearest part of the defect", "neighbours_in_r²SCAN": "3 Si at 2.34 to 2.35 Å and 1 Se at 2.40 Å", "against": "the line of Si in the perfect crystal", "shift_eV": {"r²SCAN": 0.97, "HSE06": 1.04, "PBEsol": 0.87}, "agreement_between_methods": "The three methods agree on the sign. They span 0.17 eV, or 18% of their mean size.", "parts_in_r²SCAN_eV": {"initial_state": 1.04, "screening": -0.07}, "alignment_and_images_included_in_r²SCAN_eV": 0.23, "reference_sites_in_r²SCAN": [{"neighbours": "4 Si at 2.36 Å"}]}], "structure_in_r²SCAN": {"shape": "One Sb lies on a 4-fold site of Si, with 3 Si at 2.55 Å. One Se lies between the sites, with 3 Si at 2.40 Å. A 4-fold site of Si is empty, 2.21 Å from the Sb and 1.07 Å from the Se. Those two atoms are 3.28 Å apart.", "largest_force_eV_per_Å": 0.02, "triplet_above_the_closed_shell_at_this_structure_and_k_point_eV": 0.94, "nearest_and_most_shifted_atoms": {"columns": "atom, x, y and z (Å from the defect's middle), and initial-state shift (eV; Sb 3d, Se 3d and Si 2p) from its own site in the perfect crystal, or for one of the defect's own atoms from its reference", "rows": ["Sb1 -1.054 1.063 1.055 -0.97", "Se2 0.837 -0.843 -0.837 -0.09", "Si3 1.718 -1.723 1.214 +1.04", "Si4 -1.214 -1.723 -1.718 +1.04", "Si5 1.717 1.211 -1.717 +1.04", "Si6 0.245 2.607 2.608 +0.32", "Si7 -2.607 2.607 -0.245 +0.32", "Si8 -2.603 -0.247 2.603 +0.33", "Si9 0.231 -3.026 -3.026 +0.28", "Si10 3.026 -3.026 -0.231 +0.28", "Si11 3.027 -0.230 -3.027 +0.28", "Si12 1.589 -4.326 -1.589 +0.27", "Si13 1.590 -1.589 -4.327 +0.27", "Si14 4.327 -1.589 -1.589 +0.27", "Si15 2.937 2.506 -0.179 +0.42", "Si16 0.179 2.506 -2.937 +0.42", "Si17 2.936 -0.182 2.510 +0.41", "Si18 -2.510 -0.182 -2.936 +0.41", "Si19 0.179 -2.942 2.510 +0.41"]}, "references": {"Sb_Si(+1)": "One Sb lies on a 4-fold site of Si, with 4 Si at 2.56 Å.", "Se_Si(0)": "One Se lies on a 4-fold site of Si, with 4 Si at 2.51 to 2.56 Å."}, "primitive_cell_Å": ["0.0000 2.7221 -2.7221", "-2.7221 -2.7221 0.0000", "0.0000 2.7221 2.7221"], "supercell_matrix": [[-3, -6, -3], [-3, 0, 3], [-3, 0, -3]], "nearest_image_Å": 16.3}, "run_times": ["r²SCAN relaxation in VASP, with core levels and a triplet's single point, 3 runs (216 atoms): 715 to 1,690 s each on 16 vCPUs (AMD EPYC, Intel Xeon).", "r²SCAN relaxation of the perfect cell in VASP, with core levels and Bader charges (216 atoms): 466 s on 16 vCPUs (AMD EPYC).", "r²SCAN single point in VASP, and its Bader charges in critic2 (216 atoms): 447 s on 16 vCPUs (Intel Xeon).", "r²SCAN single points without a core hole and with each, in VASP, from a semilocal warm-up, 4 runs (216 atoms): 488 to 1,623 s each on 16 vCPUs (AMD EPYC, Intel Xeon).", "HSE06 single point without a core hole, in VASP, from a semilocal warm-up, 4 runs (216 atoms): 1,047 to 2,013 s each on 16 vCPUs (AMD EPYC, Intel Xeon).", "HSE06 single point with a core hole, in VASP, from a semilocal warm-up, 6 runs (216 atoms): 870 to 2,541 s each on 16 vCPUs (AMD EPYC, Intel Xeon).", "PBEsol single points without a core hole and with each, in VASP, from a semilocal warm-up, 4 runs (216 atoms): 297 to 560 s each on 16 vCPUs (AMD EPYC).", "PBEsol single point without a core hole, in VASP, from a semilocal warm-up (216 atoms): 156 s on 16 vCPUs (AMD EPYC)."]}